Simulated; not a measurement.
{"formula": "Rb2WClF6", "space_group": "P1", "property": "Bader charges", "method": {"name": "r²SCAN+U (U = 3 eV on W), with Bader's analysis of the density", "program": "our DFT code", "known_error": "In our tests on over 100 crystals, our DFT code's and VASP's mean charges of an element differed by 0.01 e in the median, and by about 0.3 e at most, in perchlorates, where our DFT code's match a calculation with all the electrons."}, "notes": ["A Bader charge is not an oxidation state: in a salt it's usually smaller, and in an alloy it also counts how the atoms share the space.", "Our own script averages the atoms' charges, and gives any maximum of the density on a bond between two like atoms of a non-metal or metalloid to those atoms.", "The values leave out spin–orbit coupling.", "The remaining notes are on the crystal's structure and ground state.", "The gap in r²SCAN+U may be too narrow, but a U on Mo or W can also open a gap in a crystal that is really a metal.", "The magnetic orders were compared without spin–orbit coupling, which is strong on W, and can change which is lowest.", "r²SCAN+U can choose the wrong magnetic order, or give one to a crystal that really has none.", "A U can give moments to a compound with one d electron that really has none, as it does the metal SrVO₃, and VO₂, whose ions really pair."], "caution": "The crystal's structure or ground state is in some doubt; see the notes after the results.", "values": {"mean_charges_e": {"Rb": 0.91, "W": 3.19, "Cl": -0.83, "F": -0.7}, "mean_basin_volumes_Å3": {"Rb": 27.1, "W": 9.6, "Cl": 37.2, "F": 16.5}}, "structure": {"cell": {"a": 5.718, "b": 5.644, "c": 7.815, "alpha": 70.68, "beta": 71.65, "gamma": 93.23}, "sites": [["Rb", "1a", 0, 0, 0], ["Rb", "1a", 0.3638, 0.3788, 0.4043], ["W", "1a", 0.7047, 0.6677, 0.7006], ["Cl", "1a", 0.4086, -0.017, 0.1964], ["F", "1a", -0.0144, 0.9175, 0.6435], ["F", "1a", 0.4114, 0.4339, 0.7591], ["F", "1a", 0.4919, 0.9126, 0.7022], ["F", "1a", 0.6623, 0.6151, 0.9631], ["F", "1a", 0.7773, 0.7012, 0.4375], ["F", "1a", 0.921, 0.423, 0.7028]], "relaxed_in": "r²SCAN+U (U = 3 eV on W)", "starting_structure": "a calculated one from the Alexandria database"}, "ground_state": {"method": "r²SCAN+U", "program": "our DFT code", "energy_above_hull_meV_per_atom": 43, "magnetic_order": "ferromagnetic", "kind_of_order_is_decided_in_this_method": false}, "notes_on_the_results": {"notes": ["The basins leave out 10% of the cell, where the density is under 0.001 electrons per bohr³.", "The remaining notes are on the crystal's structure and ground state.", "The crystal's relaxation moved far from the starting structure.", "Started from a learned potential's guess instead, DFT relaxes the crystal into another form, with space group P1 and 22.33 Å³ per atom, which is 8 meV per atom lower, and which the energy above the hull doesn't count.", "The magnetic order is undecided, since the lowest states are too close to rank with confidence.", "The gap depends on the order: in r²SCAN+U and on the same k-points, another state, with opposed spins and no net moment, has a gap that is 0.05 eV wider."]}, "run_times": {"this_property": ["Our DFT code, r²SCAN+U single point with Bader charges (10 atoms, 240 k-points, spin-polarised): 87 s on 16 vCPUs (Intel Xeon)."]}}